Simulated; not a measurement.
{"formula": "KGeClF2", "space_group": "P2_1/m", "property": "relaxed structure and formation energy", "method": {"name": "r²SCAN", "program": "dft", "known_error": "On oxides and halides in our tests, it missed measured formation enthalpies by 0.07 eV per atom and volumes by 1% on average. Its competing phases and elements may have used any of our builds. Put on one zero, their energies agreed within 0.13 meV per atom in nine of ten, but about one magnetic run in fifty ended in another state."}, "notes": ["A learned potential took the relaxation's first steps, and DFT finished it. No distortion of lower symmetry was looked for, except any that an order of spins or orbitals brings, so the crystal may be unstable against one.", "The hull is built from a list of measured and predicted phases of these elements, in the same method. Most of those were relaxed by a learned potential and then loosely by DFT, which in a few left the potential's cell as it was.", "The formation energy is relative to bcc K, diamond Ge, Cl₂ molecules and F₂ molecules.", "Our list of phases has no other structure of this formula, so none was compared.", "The gap of a halide in r²SCAN is typically 25 to 35% too narrow, by our tests."], "structure": {"cell": {"a": 5.576, "b": 5.947, "c": 7.037, "beta": 107.2}, "sites": [["K", "2e", 0.1196, 0.25, 0.3229], ["Ge", "2e", 0.3737, 0.25, 0.8673], ["Cl", "2e", 0.7887, 0.25, 0.8327], ["F", "4f", 0.2653, 0.0317, 0.6784]], "relaxed_in": "r²SCAN", "before_relaxation": {"source": "a calculated one, made by putting other elements into a structure from the Materials Project or the Crystallography Open Database and relaxing it with the learned potential PET-OMat", "space_group": "P2_1/m", "cell": {"a": 5.648, "b": 6.111, "c": 7.312, "beta": 106.39}, "sites": [["K", "2e", 0.1147, 0.25, 0.3255], ["Ge", "2e", 0.3641, 0.25, 0.8588], ["Cl", "2e", 0.7878, 0.25, 0.847], ["F", "4f", 0.2664, 0.032, 0.6732]]}}, "values": {"formation_energy_eV_per_atom": -2.246, "energy_above_hull_meV_per_atom": 52, "cohesive_energy_eV_per_atom": 3.8, "band_gap_eV": 4.08, "gap_is_direct": false, "least_direct_gap_eV": 4.12, "density_g_per_cm3": 2.76, "volume_Å3_per_atom": 22.29, "magnetic_order": "none", "dimensions_of_bonding": 3, "is_polar": false, "nearest_neighbours_Å": {"Ge–F": 1.83, "Ge–Cl": 2.4, "K–F": 2.72}, "neighbours": {"K": "4 F at 2.72 Å and 3 Cl (2 at 3.26 and 1 at 3.40 Å)", "Ge": "2 F at 1.83 Å (90° apart) and 1 Cl at 2.40 Å [GeF₂Cl trigonal pyramid]", "Cl": "1 Ge at 2.40 Å and 3 K (2 at 3.26 and 1 at 3.40 Å)", "F": "1 Ge at 1.83 Å and 2 K at 2.72 Å"}, "shortest_distances_of_other_pairs_Å": {"Ge–Ge": 3.57, "K–Ge": 3.67}, "lowest_mixture_of_other_formulas": [{"formula": "K2GeF6", "space_group": "P-3m1", "share_of_atoms": 0.6, "formation_energy_eV_per_atom": -3.001, "structure_is_from": "the Materials Project"}, {"formula": "KGeCl3", "space_group": "P2_1/m", "share_of_atoms": 0.333, "formation_energy_eV_per_atom": -1.491, "structure_is_by_analogy": true}, {"formula": "Ge", "share_of_atoms": 0.067}], "energy_above_that_mixture_meV_per_atom": 52}, "notes_on_the_results": {"notes": ["No moments survive from a start with parallel spins.", "The band gap is indirect, from the zone-boundary point k = (0.5, 0, 0) to the zone-boundary point k = (0.5, 0, −0.5). The least direct gap lies at the zone-boundary point k = (0.5, 0, −0.5). Here k is in the reciprocal axes of the conventional cell."]}, "run_times": {"relaxation_and_ground_state": ["r²SCAN single point, 2 runs (10 atoms): 10 s (40 k-points, spin-polarised) and 21 s (160 k-points) on 4 vCPUs.", "r²SCAN relaxation (10 atoms, 40 k-points, 6 steps): 13 s on 4 vCPUs (AMD EPYC).", "r²SCAN single point with band energies (10 atoms, 48 k-points, bands at 104 k-points): 12 s on 16 vCPUs (AMD EPYC).", "r²SCAN single point with band energies, 2 runs (10 atoms, 48 k-points): 7 s (bands at 8 k-points) and 8 s (bands at 30 k-points) on 4 vCPUs.", "Together these used 7.1 vCPU-minutes."]}}